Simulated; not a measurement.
{"formula": "Cd2Ge2As3P", "space_group": "C2", "property": "point defect", "of": {"defect": "Sb on Ge's site"}, "method": {"name": "DD-RSH-CAM supercell at one k-point, with the atoms held where r²SCAN+rVV10 left them after a search in PBEsol, and corrected for its size", "program": "VASP 6.6.1, with our DFT code for the band gap and the permittivities, and pydefect 0.10.1 for the correction", "known_error": "Seventeen donors' levels were 0.19 eV from measured ones on average, but the six deeper than 0.1 eV were 0.4 off and the worst 1.7."}, "notes": ["Those differ slightly, which adds to the error of any difference between the runs, and can by itself fail a check.", "Only the nearest neighbours are listed, so longer bonds may be left out.", "A shallow level's depth isn't the hybrid's own, since the model takes its mass and permittivity from the study in r²SCAN."], "caution": "Some of these results are doubtful; see the notes after them.", "structure": {"cell": {"a": 12.538, "b": 5.921, "c": 5.879, "beta": 117.47}, "sites": [["Cd", "4c", 0.1205, 0, 0.8608], ["Ge", "4c", 0.1236, 0.5125, 0.3781], ["As", "2a", 0, 0.2878, 0], ["As", "4c", 0.2505, 0.2608, 0.7244], ["P", "2b", 0, 0.7225, 0.5]], "relaxed_in": "r²SCAN+rVV10", "starting_structure": "a calculated one from the Open Quantum Materials Database"}, "values": {"host_band_gap_eV": 0.88, "stable_charges": [1, 0], "transition_levels": [{"charges": "+1/0", "above_valence_band_eV": 0.88, "below_conduction_band_eV": 0.0, "kind": "shallow donor"}]}, "ground_state": {"method": "r²SCAN+rVV10", "program": "our DFT code", "energy_above_hull_meV_per_atom": 2, "magnetic_order": "none"}, "notes_on_the_results": {"notes": ["Charges from +1 to −1 were calculated, in a supercell of 48 atoms whose images lie 10.9 Å apart. There, at one mean-value k-point, away from Γ, VASP relaxed ten defect structures with PBEsol, and then, with r²SCAN+rVV10, the best at each charge that the defect held. A relaxation stops, often at its first step in the second functional, once it is predicted to gain under 4 meV more in the first or 8 meV in the second, and that gain is counted. One that runs out of steps may have up to 50 meV left. The size correction (after Kumagai and Oba) uses a static permittivity of 13.7 to 14.2 by axis, from our DFT code's perturbation theory with r²SCAN. That functional gives this crystal a direct gap of only 0.45 eV, so the permittivity is a rough one, from a coarse k-mesh that avoids the points of high symmetry.", "VASP then ran DD-RSH-CAM on two of the defect's structures and on the perfect cell, with the atoms held. Those are the states that were stable in r²SCAN or might become so, and the hybrid hasn't tested any other charge. The valence-band top is the perfect cell's highest level, moved by r²SCAN's step from its k-point to the true top, and the gap of 0.9 eV is DD-RSH-CAM's by our DFT code. DD-RSH-CAM's share of exact exchange falls from 100% at short range to 8% at long range, which is the inverse of the crystal's electronic permittivity, and is half way between at 0.4 Å.", "As the Fermi level rises through the gap, the defect's charge goes from +1 to 0. (+1/0) is shallow: no deeper state of its electron was found, and a hydrogen-like model with a calculated band mass of 0.07 free-electron masses binds it by under 0.01 eV. No negative state was found to be stable in the gap.", "Counting from the valence-band top, the study from r²SCAN+rVV10's energies, in HSE06's gap of 0.8 eV, has (+1/0) shallow, under 0.01 eV from the conduction-band bottom by a hydrogen-like model.", "At a charge of +1, it has 1 P at 2.50 Å and 3 As at 2.60 Å, where Ge had 1 P at 2.34 Å and 3 As at 2.43 Å.", "The remaining notes are on the crystal's structure and ground state.", "In r²SCAN+rVV10, a gap as narrow as this crystal's is often half the real one, or less."]}, "run_times": {"this_property": ["Our DFT code, r²SCAN DFPT permittivity and Born charges with their ground state (8 atoms, 200 k-points, further k-points of its own for the field's response): 14 min on 4 vCPUs (Intel Xeon 6975P-C).", "Our DFT code, RPA@r²SCAN dielectric matrix at one q-point with its ground state (8 atoms, 4 k-points, 808 empty bands, 150 eV screening cutoff): 18 s on 16 vCPUs (AMD EPYC).", "Our DFT code, DD-RSH-CAM single point (8 atoms, 75 k-points): 89 s on 16 vCPUs (AMD EPYC).", "Our DFT code, DD-RSH-CAM's screened stand-in single point with band energies (8 atoms, 75 k-points, bands at 2 k-points): 2.0 min on 16 vCPUs (AMD EPYC).", "Our DFT code, r²SCAN single point, 2 runs (8 atoms): 12 s (48 k-points) and 16 s (200 k-points) on 4 vCPUs (Intel Xeon 6975P-C).", "Our DFT code, r²SCAN single point with band energies, 3 runs (8 atoms): from 11 s (135 k-points, bands at 5 k-points) to 31 s (135 k-points, bands at 172 k-points) on 4 vCPUs, summing to 60 s.", "Our DFT code, HSE06 single point with band energies (8 atoms, 75 k-points, bands at 2 k-points): 69 s on 16 vCPUs (AMD EPYC).", "Our DFT code, r²SCAN DFPT permittivity and Born charges with their ground state (8 atoms, 50 k-points): 1.9 min on 16 vCPUs (AMD EPYC).", "Our DFT code, r²SCAN DFPT Γ-point phonons with their ground state (8 atoms, 50 k-points): 13 min on 16 vCPUs (AMD EPYC).", "pydefect, finite-size charge corrections, 15 runs: 2 to 3 s each on 4 vCPUs, summing to 33 s.", "Its runs, timed or not, include those on the perfect crystal, and the semilocal search for the defect's structures."]}}